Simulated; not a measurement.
{"series": "Ions by the loss of F from LaFₙ, in the gas", "what_changes": "the number of F ligands, n", "about": "These values are gathered from the members' own records, and the series may have further members that aren't given here. A pair of members is compared in the methods that have both. The methods disagree on it if two put it in opposite orders, each by more than any stated margin, and it's otherwise too close to tell if one is within that margin. Signs are counted likewise. A percentage is null where the mean size is within the margin. Agreement between methods doesn't show that they're right.", "quantities": [{"quantity": "the threshold at 0 K of dissociative attachment, with the electron on what is lost, in eV", "methods_and_checks": ["A threshold is the least energy that an electron has to bring for the parts at rest, with no barrier or resonance calculated, and a negative one means that the step gives out energy. Single points in PySCF, in a triple-zeta basis with diffuse functions (quadruple zeta for CCSD(T)), on ωB97X-D3(BJ) structures, with a shared spin–orbit shift and, unless the value is vertical, zero-point energy. A member may never have been made. Each ion has the lowest form that any start reached. Other isomers weren't searched for, and may lie lower. Thresholds of attachment aren't checked against measurements."], "members": [{"member": "e⁻ + LaF → La + F⁻", "note": "In ωB97M-V, LaF is a mixture of spins (⟨S²⟩ is 0.21, against 0.00 for a pure singlet), and no energy is corrected for that. In the reference determinant of CCSD(T), La is a mixture of spins (⟨S²⟩ is 1.19, against 0.75 for a pure doublet), which makes CCSD(T) and B2GP-PLYP-D3(BJ) less sure. Its own record has more doubts.", "ωB97M-V": 3.33, "PBE0-D3(BJ)": 3.29, "r²SCAN-D4": 3.33, "B2GP-PLYP-D3(BJ)": 3.26, "CCSD(T)": 3.27}, {"member": "e⁻ + LaF2 → LaF + F⁻", "note": "In ωB97M-V, LaF is a mixture of spins (⟨S²⟩ is 0.21, against 0.00 for a pure singlet), and no energy is corrected for that.", "ωB97M-V": 3.25, "PBE0-D3(BJ)": 3.31, "r²SCAN-D4": 3.33, "B2GP-PLYP-D3(BJ)": 3.24, "CCSD(T)": 3.22}, {"member": "e⁻ + LaF3 → LaF2 + F⁻", "ωB97M-V": 3.4, "PBE0-D3(BJ)": 3.29, "r²SCAN-D4": 3.33, "B2GP-PLYP-D3(BJ)": 3.26, "CCSD(T)": 3.32}], "agreement": {"margin": 0.05, "all methods": {"on_each_member's_sign": {"agree": 3, "disagree": 0}, "on_each_pair's_order": {"agree": 0, "disagree": 0, "too_close_to_tell": 3}}, "PBE0-D3(BJ) against ωB97M-V": {"on_each_member's_sign": {"agree": 3, "disagree": 0}, "on_each_pair's_order": {"agree": 0, "disagree": 0, "too_close_to_tell": 3}, "mean_difference": -0.03, "mean_absolute_difference_as_percent_of_the_mean_size": 2.1, "mean_absolute_difference_in_changes_between_members_as_percent_of_their_mean_size": 113.3}, "r²SCAN-D4 against ωB97M-V": {"on_each_member's_sign": {"agree": 3, "disagree": 0}, "on_each_pair's_order": {"agree": 0, "disagree": 0, "too_close_to_tell": 3}, "mean_difference": 0.00333, "mean_absolute_difference_as_percent_of_the_mean_size": 1.5, "mean_absolute_difference_in_changes_between_members_as_percent_of_their_mean_size": 100.0}, "B2GP-PLYP-D3(BJ) against ωB97M-V": {"on_each_member's_sign": {"agree": 3, "disagree": 0}, "on_each_pair's_order": {"agree": 0, "disagree": 0, "too_close_to_tell": 3}, "mean_difference": -0.0733, "mean_absolute_difference_as_percent_of_the_mean_size": 2.2, "mean_absolute_difference_in_changes_between_members_as_percent_of_their_mean_size": 86.7}, "CCSD(T) against ωB97M-V": {"on_each_member's_sign": {"agree": 3, "disagree": 0}, "on_each_pair's_order": {"agree": 1, "disagree": 0, "too_close_to_tell": 2}, "mean_difference": -0.0567, "mean_absolute_difference_as_percent_of_the_mean_size": 1.7, "mean_absolute_difference_in_changes_between_members_as_percent_of_their_mean_size": 33.3}}}, {"quantity": "the threshold at 0 K of dissociative ionisation, in eV", "methods_and_checks": ["A threshold is the least energy that an electron has to bring for the parts at rest, with no barrier or resonance calculated, and a negative one means that the step gives out energy. Single points in PySCF, in a triple-zeta basis with diffuse functions (quadruple zeta for CCSD(T)), on ωB97X-D3(BJ) structures, with a shared spin–orbit shift and, unless the value is vertical, zero-point energy. A member may never have been made. Each ion has the lowest form that any start reached. Other isomers weren't searched for, and may lie lower. The check that follows covers only the members that are marked as within it. On 16 measured thresholds of dissociative ionisation (of halomethanes, three hydrides and three carbonyls), ωB97M-V is off by a mean of 0.25 eV (2.1%), which passes the limit of 3% that was set beforehand, as do its trends."], "members": [{"member": "e⁻ + LaF → La⁺ + F + 2 e⁻", "note": "In ωB97M-V, LaF is a mixture of spins (⟨S²⟩ is 0.21, against 0.00 for a pure singlet), and no energy is corrected for that. One determinant may give only part of the spin–orbit lowering of the free La⁺, so thresholds that produce it may be too high.", "ωB97M-V": 12.16, "PBE0-D3(BJ)": 12.0, "r²SCAN-D4": 12.15, "B2GP-PLYP-D3(BJ)": 12.2, "CCSD(T)": 12.29}, {"member": "e⁻ + LaF2 → LaF⁺ + F + 2 e⁻", "ωB97M-V": 12.09, "PBE0-D3(BJ)": 12.08, "r²SCAN-D4": 12.19, "B2GP-PLYP-D3(BJ)": 12.2, "CCSD(T)": 12.2}, {"member": "e⁻ + LaF3 → LaF2⁺ + F + 2 e⁻", "ωB97M-V": 12.29, "PBE0-D3(BJ)": 12.2, "r²SCAN-D4": 12.26, "B2GP-PLYP-D3(BJ)": 12.31, "CCSD(T)": 12.29}], "agreement": {"margin": 0.05, "all methods": {"on_each_member's_sign": {"agree": 3, "disagree": 0}, "on_each_pair's_order": {"agree": 1, "disagree": 1, "too_close_to_tell": 1}}, "PBE0-D3(BJ) against ωB97M-V": {"on_each_member's_sign": {"agree": 3, "disagree": 0}, "on_each_pair's_order": {"agree": 2, "disagree": 1}, "mean_difference": -0.0867, "mean_absolute_difference_as_percent_of_the_mean_size": 0.7, "mean_absolute_difference_in_changes_between_members_as_percent_of_their_mean_size": 75.0}, "r²SCAN-D4 against ωB97M-V": {"on_each_member's_sign": {"agree": 3, "disagree": 0}, "on_each_pair's_order": {"agree": 2, "disagree": 0, "too_close_to_tell": 1}, "mean_difference": 0.02, "mean_absolute_difference_as_percent_of_the_mean_size": 0.4, "mean_absolute_difference_in_changes_between_members_as_percent_of_their_mean_size": 65.0}, "B2GP-PLYP-D3(BJ) against ωB97M-V": {"on_each_member's_sign": {"agree": 3, "disagree": 0}, "on_each_pair's_order": {"agree": 2, "disagree": 0, "too_close_to_tell": 1}, "mean_difference": 0.0567, "mean_absolute_difference_as_percent_of_the_mean_size": 0.5, "mean_absolute_difference_in_changes_between_members_as_percent_of_their_mean_size": 45.0}, "CCSD(T) against ωB97M-V": {"on_each_member's_sign": {"agree": 3, "disagree": 0}, "on_each_pair's_order": {"agree": 2, "disagree": 0, "too_close_to_tell": 1}, "mean_difference": 0.08, "mean_absolute_difference_as_percent_of_the_mean_size": 0.7, "mean_absolute_difference_in_changes_between_members_as_percent_of_their_mean_size": 65.0}}}, {"quantity": "the threshold at 0 K of dissociative attachment, with the electron on what remains, in eV", "methods_and_checks": ["A threshold is the least energy that an electron has to bring for the parts at rest, with no barrier or resonance calculated, and a negative one means that the step gives out energy. Single points in PySCF, in a triple-zeta basis with diffuse functions (quadruple zeta for CCSD(T)), on ωB97X-D3(BJ) structures, with a shared spin–orbit shift and, unless the value is vertical, zero-point energy. A member may never have been made. Each ion has the lowest form that any start reached. Other isomers weren't searched for, and may lie lower. Thresholds of attachment aren't checked against measurements."], "members": [{"member": "e⁻ + LaF → La⁻ + F", "note": "In ωB97M-V, LaF is a mixture of spins (⟨S²⟩ is 0.21, against 0.00 for a pure singlet), and no energy is corrected for that. One determinant may give only part of the spin–orbit lowering of the free La⁻, so thresholds that produce it may be too high.", "ωB97M-V": 6.45, "PBE0-D3(BJ)": 6.1, "r²SCAN-D4": 6.2, "B2GP-PLYP-D3(BJ)": 6.32, "CCSD(T)": 6.22}, {"member": "e⁻ + LaF2 → LaF⁻ + F", "note": "In the reference determinant of B2GP-PLYP-D3(BJ), LaF⁻ is a mixture of spins (⟨S²⟩ is 0.90, against 0.75 for a pure doublet), which makes B2GP-PLYP-D3(BJ) less sure.", "ωB97M-V": 5.95, "PBE0-D3(BJ)": 5.79, "r²SCAN-D4": 5.92, "B2GP-PLYP-D3(BJ)": 5.92, "CCSD(T)": 5.75}, {"member": "e⁻ + LaF3 → LaF2⁻ + F", "ωB97M-V": 5.83, "PBE0-D3(BJ)": 5.67, "r²SCAN-D4": 5.92, "B2GP-PLYP-D3(BJ)": 5.68, "CCSD(T)": 5.57}], "agreement": {"margin": 0.05, "all methods": {"on_each_member's_sign": {"agree": 3, "disagree": 0}, "on_each_pair's_order": {"agree": 2, "disagree": 0, "too_close_to_tell": 1}}, "PBE0-D3(BJ) against ωB97M-V": {"on_each_member's_sign": {"agree": 3, "disagree": 0}, "on_each_pair's_order": {"agree": 3, "disagree": 0}, "mean_difference": -0.223, "mean_absolute_difference_as_percent_of_the_mean_size": 3.7, "mean_absolute_difference_in_changes_between_members_as_percent_of_their_mean_size": 30.6}, "r²SCAN-D4 against ωB97M-V": {"on_each_member's_sign": {"agree": 3, "disagree": 0}, "on_each_pair's_order": {"agree": 2, "disagree": 0, "too_close_to_tell": 1}, "mean_difference": -0.0633, "mean_absolute_difference_as_percent_of_the_mean_size": 2.0, "mean_absolute_difference_in_changes_between_members_as_percent_of_their_mean_size": 54.8}, "B2GP-PLYP-D3(BJ) against ωB97M-V": {"on_each_member's_sign": {"agree": 3, "disagree": 0}, "on_each_pair's_order": {"agree": 3, "disagree": 0}, "mean_difference": -0.103, "mean_absolute_difference_as_percent_of_the_mean_size": 1.7, "mean_absolute_difference_in_changes_between_members_as_percent_of_their_mean_size": 19.4}, "CCSD(T) against ωB97M-V": {"on_each_member's_sign": {"agree": 3, "disagree": 0}, "on_each_pair's_order": {"agree": 3, "disagree": 0}, "mean_difference": -0.23, "mean_absolute_difference_as_percent_of_the_mean_size": 3.8, "mean_absolute_difference_in_changes_between_members_as_percent_of_their_mean_size": 9.7}}}]}